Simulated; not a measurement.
{"material": "amorphous Ta₉₁Nb₉ oxide", "family": "optical oxide films and glasses", "design": {"base": "Ta", "second": "Nb", "second_percent": 9, "third": null, "third_percent": 0, "fourth": null, "fourth_percent": 0}, "nominal_atomic_percent": {"Nb": 2.57, "O": 71.43, "Ta": 26.0}, "method": "One cell of this glass, which learned potentials quenched from the melt and DFT then relaxed. One cell's values scatter about the glass's. Springs kept the hot anions from pairing. So fast a quench leaves more disorder than a real glass has, and the composition may really crystallise or unmix. VASP then calculated the cells in r²SCAN+rVV10 at one k-point, without spin. A cell counts as relaxed if no force is over 0.15 eV/Å. A learned potential proposes how the ions follow a strain or a field, and directions in which it slides are pinned. That can leave one cell's modulus a fifth too high. The moduli are Voigt's averages, an upper bound. Neighbours are counted within 1.32 times the cation's usual distance to its three nearest anions, and their means are over the cations. The mean bond length averages each kind of bond's median. The formation energy is from the elements' crystals and molecules, whose runs had their own cutoff and k-meshes, with no correction. The electrons' responses are plain r²SCAN's. The spectrum is of independent electrons on a finer mesh, with the empty bands raised by HSE06's shift. Tauc's line is fitted where α is 30,000 to 200,000 per cm, and no gap is given where it ends well below the cells' lowest transitions. The index is at 633 nm, from ε∞ in a finite field, with that spectrum's dispersion.", "check_against_measurements": {"summary": "Against measurements on dense films and bulk glasses of oxides and oxynitrides, this method's mean error, and its root-mean-square error in a change, were: density 1% low and 5% (45 cases); Young's modulus 18% low and 21% (29 cases); index 1% high and 3% (34 cases); dielectric constant κ 3% low and 37% (76 cases); Tauc gap 13% low and 23% (31 cases, and 1 with no value). Over amorphous materials of all sorts, they were 1% high and 2% for 50 bond lengths, and 1% high and 13% for 53 coordination numbers. No formation energy or thermal conductivity was compared.", "properties": {"density": {"bar": "met", "least_change_taken_as_resolved": "12%"}, "Young's modulus": {"bar": "missed, with an error in a change of 21% (23% among films), against a bar of 11% and 64% for predicting no change", "least_change_taken_as_resolved": "26%"}, "refractive index": {"bar": "missed, with an error in a change of 4.1% among films, against a bar of 3.5% and 19% for predicting no change", "least_change_taken_as_resolved": "7%"}, "dielectric constant κ": {"bar": "missed, with an error in a change of 37% (45% among films), against a bar of 15% and 90% for predicting no change", "least_change_taken_as_resolved": "57%"}, "Tauc gap": {"bar": "missed, with an error in a change of 23%, against a bar of 9% and 39% for predicting no change", "least_change_taken_as_resolved": "26%"}, "mean bond length": {"bar": "missed, with an error in a change of 2.7% among films, against a bar of 2% and 22% for predicting no change", "least_change_taken_as_resolved": "4%"}, "mean coordination number": {"bar": "missed, with an error in a change of 13% (15% among films), against a bar of 10% and 69% for predicting no change", "least_change_taken_as_resolved": "17%"}}}, "atoms_in_the_cell": {"Nb": 3, "O": 70, "Ta": 25}, "density_g_per_cm3": 7.213, "youngs_modulus_gpa": 94.492, "mean_coordination": 5.607, "mean_bond_length_angstrom": 1.962, "formation_energy_ev_per_atom": -3.017, "static_dielectric_constant": 19.372, "refractive_index": 2.128, "tauc_gap_ev": 4.53, "bulk_modulus_gpa": 60.945, "shear_modulus_gpa": 38.053, "electronic_dielectric_constant": 4.331, "hse06_gap_between_levels_at_gamma_ev": 4.591, "failures": [], "structure_from_the_learned_potential": {"cubic_cell_side_angstrom": 11.172, "positions_angstrom": {"Nb": [[9.013, 2.824, 10.315], [2.488, 7.016, 0.817], [7.002, 4.871, 1.365]], "O": [[3.178, 8.642, 5.155], [9.082, 2.011, 5.153], [7.4, 8.848, 2.803], [10.659, 4.098, 3.162], [0.527, 8.035, 6.361], [6.843, 1.242, 5.901], [0.319, 0.995, 6.975], [4.445, 2.749, 10.278], [9.219, 11.017, 6.916], [9.494, 4.012, 9.05], [7.625, 6.046, 8.192], [0.438, 0.382, 1.736], [3.702, 7.692, 1.954], [1.451, 3.117, 2.113], [7.906, 10.653, 4.516], [0.977, 8.656, 3.448], [10.615, 9.331, 8.803], [8.437, 4.042, 0.502], [6.244, 5.116, 10.653], [1.124, 0.257, 9.147], [1.768, 4.039, 5.289], [10.467, 2.505, 0.389], [2.386, 10.752, 3.641], [6.476, 2.915, 4.174], [2.785, 6.171, 6.591], [3.939, 5.214, 8.705], [9.83, 9.376, 1.69], [7.577, 8.911, 7.653], [6.277, 0.866, 2.56], [4.855, 9.922, 3.22], [9.046, 1.6, 2.655], [2.786, 11.166, 6.405], [10.413, 10.419, 4.386], [9.874, 6.554, 1.682], [8.005, 5.122, 2.986], [0.386, 1.707, 4.087], [1.435, 5.85, 1.924], [7.746, 3.754, 6.99], [5.737, 3.631, 1.761], [5.513, 7.205, 4.108], [1.343, 5.92, 8.444], [5.185, 4.669, 5.717], [2.872, 6.235, 4.133], [3.387, 5.186, 0.507], [9.45, 7.659, 4.118], [0.418, 6.058, 4.32], [3.884, 0.562, 8.872], [9.113, 5.369, 5.441], [2.271, 8.402, 8.193], [9.527, 0.984, 9.582], [10.005, 6.721, 7.791], [3.892, 1.494, 1.799], [8.51, 7.887, 10.523], [6.349, 6.658, 1.49], [3.051, 10.333, 1.092], [10.978, 4.277, 7.035], [7.231, 2.368, 9.866], [4.353, 1.246, 4.548], [1.029, 8.478, 0.925], [4.917, 7.346, 6.876], [3.499, 3.871, 3.384], [6.611, 0.162, 8.281], [0.034, 7.188, 10.241], [5.506, 10.084, 5.933], [2.275, 2.877, 7.863], [3.167, 7.322, 10.285], [5.464, 7.686, 9.254], [5.296, 2.543, 7.705], [5.641, 0.44, 11.005], [5.587, 9.292, 0.858]], "Ta": [[2.37, 0.964, 7.942], [1.631, 4.61, 3.359], [7.289, 7.643, 8.996], [3.659, 7.131, 8.371], [4.868, 10.968, 1.435], [7.63, 1.319, 3.864], [4.428, 6.348, 5.351], [10.133, 7.853, 0.461], [1.507, 10.084, 2.127], [9.106, 9.312, 3.444], [4.687, 2.504, 3.114], [3.864, 10.509, 4.904], [5.687, 8.156, 2.395], [5.611, 1.414, 9.409], [9.681, 5.696, 3.672], [9.225, 5.077, 7.327], [10.506, 0.883, 5.32], [6.248, 3.097, 6.241], [7.156, 10.602, 6.676], [0.443, 7.635, 8.342], [11.003, 2.181, 2.176], [1.654, 4.502, 7.084], [10.486, 11.139, 8.411], [4.506, 4.575, 10.374], [1.54, 7.633, 4.852]]}}, "structure_relaxed_by_dft": {"cubic_cell_side_angstrom": 11.089, "positions_angstrom": {"Nb": [[8.935, 2.861, 10.223], [2.458, 6.821, 0.872], [6.924, 4.858, 1.255]], "O": [[3.212, 8.536, 5.073], [9.028, 1.999, 5.137], [7.434, 8.849, 2.612], [10.609, 4.044, 3.201], [0.568, 8.135, 6.383], [6.806, 1.232, 5.838], [0.299, 0.981, 7.012], [4.325, 2.857, 10.104], [9.15, 10.912, 6.9], [9.563, 3.886, 8.884], [7.612, 5.959, 8.179], [0.456, 0.421, 1.684], [3.706, 7.583, 1.908], [1.489, 3.112, 2.108], [7.864, 10.523, 4.502], [0.977, 8.53, 3.407], [10.46, 9.242, 8.939], [8.401, 4.323, 0.268], [5.983, 5.138, 10.51], [1.08, 0.21, 9.176], [1.904, 3.992, 5.31], [10.312, 2.589, 0.457], [2.356, 10.63, 3.57], [6.45, 2.897, 4.128], [2.692, 6.293, 6.439], [3.742, 5.041, 8.358], [9.968, 9.33, 1.701], [7.5, 8.822, 7.63], [6.218, 0.833, 2.528], [4.822, 9.842, 3.153], [9.009, 1.537, 2.656], [2.726, 11.056, 6.355], [10.395, 10.337, 4.366], [9.803, 6.526, 1.709], [7.951, 5.027, 2.893], [0.439, 1.702, 4.102], [1.33, 5.829, 1.979], [7.698, 3.696, 6.976], [5.792, 3.499, 1.691], [5.577, 7.228, 4.055], [1.396, 5.973, 8.391], [5.174, 4.693, 5.631], [2.87, 6.186, 4.035], [3.313, 4.962, 0.753], [9.352, 7.59, 4.141], [0.412, 5.987, 4.391], [3.848, 0.507, 8.853], [8.992, 5.28, 5.386], [2.261, 8.416, 8.339], [9.397, 0.972, 9.61], [9.933, 6.712, 7.683], [3.81, 1.502, 1.743], [8.384, 7.83, 10.497], [6.31, 6.619, 1.453], [2.987, 10.22, 1.037], [11.019, 4.366, 6.956], [7.142, 2.454, 9.798], [4.327, 1.234, 4.5], [1.083, 8.34, 0.827], [4.893, 7.291, 6.821], [3.532, 3.86, 3.37], [6.547, 0.212, 8.232], [11.081, 7.001, 10.174], [5.454, 10.019, 5.88], [2.208, 2.8, 7.894], [3.275, 6.722, 10.195], [5.345, 7.621, 9.172], [5.179, 2.504, 7.569], [5.597, 0.533, 10.924], [5.52, 9.238, 0.754]], "Ta": [[2.315, 0.908, 7.938], [1.661, 4.559, 3.418], [7.184, 7.554, 8.963], [3.568, 7.059, 8.254], [4.782, 10.907, 1.381], [7.575, 1.274, 3.842], [4.432, 6.381, 5.239], [10.053, 7.787, 0.434], [1.434, 9.959, 2.069], [9.098, 9.241, 3.416], [4.692, 2.484, 3.04], [3.815, 10.448, 4.864], [5.682, 8.167, 2.321], [5.505, 1.512, 9.324], [9.588, 5.634, 3.63], [9.195, 5.017, 7.262], [10.453, 0.876, 5.327], [6.197, 3.101, 6.165], [7.102, 10.518, 6.661], [0.396, 7.632, 8.311], [10.957, 2.178, 2.19], [1.797, 4.504, 7.107], [10.364, 11.048, 8.449], [4.226, 4.706, 10.246], [1.53, 7.557, 4.872]]}}, "run_times": ["melt and quench on the learned potential PET-MAD-S 1.6 (with VASP's single points, to correct its pressure), 6 runs (98 atoms): 4,353 to 9,616 s each on 4 vCPUs (AMD EPYC, Intel Xeon).", "r²SCAN+rVV10 relaxation in VASP, 6 runs (98 atoms): 650 to 2,480 s each on 16 vCPUs (AMD EPYC, Intel Xeon).", "r²SCAN response to a field in VASP, 4 runs (98 atoms): 1,392 to 2,881 s each on 16 vCPUs (AMD EPYC, Intel Xeon).", "r²SCAN+rVV10 force constants in VASP, 4 runs (98 atoms): 490 to 1,054 s each on 16 vCPUs (AMD EPYC, Intel Xeon).", "r²SCAN+rVV10 elastic constants in VASP, 5 runs (98 atoms): 832 to 1,708 s each on 16 vCPUs (AMD EPYC, Intel Xeon).", "HSE06 levels in VASP, 4 runs (98 atoms): 247 to 355 s each on 16 vCPUs (AMD EPYC, Intel Xeon).", "r²SCAN optical spectrum in VASP, 4 runs (98 atoms): 523 to 988 s each on 16 vCPUs (AMD EPYC, Intel Xeon).", "r²SCAN+rVV10 elastic constants in VASP, with no result: 1,549 s on 16 vCPUs (AMD EPYC)."]}